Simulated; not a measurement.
{"formula": "CuSBr", "space_group": "P-3m1", "property": "electric field gradients and quadrupole couplings", "method": {"name": "r²SCAN+rVV10", "program": "dft", "known_error": "In our tests on 74 crystals, 83 quadrupole couplings of various elements lay typically 10% from the measured ones, and within 25% four times in five, though small ones can be far off."}, "notes": ["The gradients are for atoms at rest. Vzz is the tensor's principal value of largest size. A coupling is the size of eQVzz/h, for the isotope's tabulated quadrupole moment Q (Stone, IAEA, INDC(NDS)-0833, 2021).", "The remaining notes are on the crystal's structure and ground state.", "r²SCAN binds monovalent Cu in halides too weakly against divalent Cu and the metal, by 0.3 to 0.5 eV for each Cu atom in our tests against measurement. So it makes the real CuCl, CuBr and CuI unstable, and halides with less Cu too stable."], "caution": "Some of these results are doubtful; see the notes after them.", "values": {"sites": {"Cu": {"Vzz_1e21_V_per_m2": -0.41, "asymmetry": 0.02, "Vzz_axis": "along c", "isotope": "63Cu", "quadrupole_coupling_size_MHz": 2.2, "highest_NQR_line_MHz": 1.1}, "S": {"Vzz_1e21_V_per_m2": 15.1, "asymmetry": 0.0, "isotope": "33S", "quadrupole_coupling_size_MHz": 25.3, "highest_NQR_line_MHz": 12.6}, "Br": {"Vzz_1e21_V_per_m2": -5.36, "asymmetry": 0.05, "isotope": "79Br", "quadrupole_coupling_size_MHz": 40.0, "highest_NQR_line_MHz": 20.0}}}, "structure": {"cell": {"a": 3.64, "c": 10.455}, "sites": [["Cu", "2d", "1/3", "2/3", 0.2084], ["S", "2c", 0, 0, 0.0956], ["Br", "2d", "1/3", "2/3", 0.6509]], "relaxed_in": "r²SCAN+rVV10", "starting_structure": "a calculated one from the Alexandria database"}, "ground_state": {"method": "r²SCAN+rVV10", "program": "dft", "energy_above_hull_meV_per_atom": 12, "magnetic_order": "none"}, "notes_on_the_results": {"notes": ["At Cu, a coarser mesh of k-points changes the gradient by 7%.", "By Löwdin's projections, Cu's d orbitals hold 9.63 electrons, and dxy + dx²−y² − (dxz + dyz)/2 − dz² is −0.01, with z along the axis of Vzz. These counts move charge from anions to cations, so they compare only between sites with like neighbours, and to about 0.03 electron. A positive imbalance makes Vzz more positive, but uneven p orbitals, which aren't counted, often outweigh it.", "At S and Br, a coarser mesh of k-points may change the gradient by up to a quarter, or by 0.04 × 10²¹ V/m² where it is small.", "The remaining notes are on the crystal's structure and ground state.", "The crystal's relaxation began in space group C2/m with 6 atoms in the primitive cell, and ended within 0.03 Å of the higher symmetry of space group P-3m1."]}, "run_times": {"this_property": ["r²SCAN+rVV10 single point with electric field gradients, 2 runs (6 atoms): 5 s (1,600 k-points) and 10 s (3,388 k-points) on 16 vCPUs (AMD EPYC).", "r²SCAN+rVV10 single point (6 atoms, 720 k-points): 15 s on 16 vCPUs (Intel Xeon).", "Together these used 8.0 vCPU-minutes."]}}